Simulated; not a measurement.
{"formula": "C4H6BCrF5N2", "space_group": "C2/c", "property": "surface energy and band edges", "of": {"face": "(2 2 -1)", "terminations": ["H, with H (out of HF) at 0.61 Å, CF (out of CH2F3) at 0.90 Å, CH (out of C3H2N2BF) at 1.57 Å, NB (out of C3H2N2BF) at 2.22 Å, 2 F (out of CH2F3) at 2.62 Å, F (out of HF) at 2.95 Å, H at 3.35 Å, Cr at 3.48 Å and HF at 3.98 Å beneath it as cut", "H, with H (out of HF) at 0.61 Å, CH2F (out of CH2F3) at 0.92 Å, C3H2NF (out of C3H2N2BF) at 1.47 Å, Cr at 1.81 Å, C2HN2BF (out of C3H2N2BF) at 2.19 Å, H2F2 (out of CH2F3) at 2.65 Å, F (out of HF) at 2.95 Å, H at 3.35 Å, Cr at 3.48 Å and HF at 3.98 Å beneath it as cut"]}, "method": {"name": "r²SCAN+rVV10 on a slab", "program": "dft"}, "notes": ["The cut isn't flat, but goes round some atoms.", "The cut breaks 1.6 Cr–F (1.95 to 2.44 Å) bonds per nm², for the two new faces together.", "The slab's two sides differ, so its energy and stress are their means, and any pair of numbers is in the order of the terminations.", "The slab is bare and stoichiometric. A learned potential (PET-OMat) chose its cut and starting positions, from which r²SCAN+rVV10 relaxed it, with its middle held.", "The remaining notes are on the crystal's structure and ground state.", "Without a U, the gap in r²SCAN+rVV10 of a compound with moments on an open d shell can be several times too narrow.", "r²SCAN+rVV10 can choose the wrong magnetic order, or give one to a crystal that really has none."], "caution": "Some of these results are doubtful; see the notes after them.", "values": {"mean_surface_energy_J_per_m2": null, "ionisation_energy_eV": null, "electron_affinity_eV": null}, "structure": {"cell": {"a": 11.542, "b": 9.941, "c": 7.103, "beta": 91.32}, "sites": [["Cr", "4a", 0, 0, 0], ["B", "4e", 0, 0.3082, 0.25], ["C", "8f", 0.1668, 0.3239, 0.7541], ["C", "8f", 0.2423, 0.1089, 0.1421], ["N", "8f", 0.1666, 0.0581, 0.061], ["H", "8f", 0.0928, 0.3092, 0.8444], ["H", "8f", 0.141, 0.3844, 0.6323], ["H", "8f", 0.1985, 0.2261, 0.7082], ["F", "4e", 0, 0.9201, 0.25], ["F", "8f", 0.0503, 0.2247, 0.3918], ["F", "8f", 0.0865, 0.3867, 0.1732]], "relaxed_in": "r²SCAN+rVV10", "starting_structure": "a calculated one from the Open Quantum Materials Database", "slab": {"atoms": 228, "thickness_A": 20.1, "surface_cell": {"a": 7.62, "b": 16.0, "gamma": 86.8}}}, "ground_state": {"method": "r²SCAN+rVV10", "program": "dft", "energy_above_hull_meV_per_atom": 231, "magnetic_order": "antiferromagnetic"}, "notes_on_the_results": {"notes": ["More than 3.5 Å below the face, neighbouring atoms move 0.6 Å against each other as the slab relaxes, so it may no longer be a piece of this crystal. So its figures are unreliable, and none is given as a value."], "on_the_method": {"known_error": "None applies, since it gives no value."}}, "run_times": {"this_property": ["The learned potential PET-OMat, first guess at the structure, which DFT may not use (38 atoms): 11 s on 4 vCPUs (Intel Xeon).", "The learned potential PET-OMat, screening and relaxations of candidate slabs, 7 runs: from 8 s (at most 96 atoms) to 14 min (at most 200 atoms, 10 faces) on 16 vCPUs, summing to 37 min.", "r²SCAN+rVV10 single point, 11 runs (spin-polarised): from 18 s (38 atoms, 36 k-points) to 8.9 min (228 atoms, 6 k-points, cell with vacuum) on 16 vCPUs (Intel Xeon), summing to 35 min.", "r²SCAN+rVV10 single point (190 atoms, 36 k-points, spin-polarised, cell with vacuum): 19 min on 32 vCPUs (Intel Xeon).", "r²SCAN+rVV10 relaxation in a fixed cell, 4 runs (spin-polarised, cell with vacuum): from 4.0 min (76 atoms, 9 k-points, 9 steps) to 14 min (228 atoms, 3 k-points, 13 steps) on 16 vCPUs (Intel Xeon), summing to 38 min.", "r²SCAN+rVV10 single point with band energies, 3 runs (spin-polarised): from 13 s (38 atoms, 3×3×3 k-mesh, bands at 1 k-point) to 15 min (228 atoms, 6 k-points, bands at 17 k-points, cell with vacuum) on 16 vCPUs (Intel Xeon), summing to 18 min.", "HSE06 single point with band energies (38 atoms, 3×3×3 k-mesh, bands at 4 k-points, spin-polarised): 2.0 min on 16 vCPUs (Intel Xeon).", "Together these used 45 vCPU-hours.", "These runs were for 3 cuts of its faces together."]}}